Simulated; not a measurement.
{"formula": "SrRuO3", "space_group": "C2/c", "property": "relaxed structure and formation energy", "method": {"name": "r²SCAN", "program": "dft", "known_error": "On oxides and halides in our tests, it missed measured formation enthalpies by 0.07 eV per atom and volumes by 1% on average. Its competing phases and elements may have used any of our builds. Put on one zero, their energies agreed within 0.13 meV per atom in nine of ten, but about one magnetic run in fifty ended in another state."}, "notes": ["The hull is built from a list of measured and predicted phases of these elements, in the same method. Most of those were relaxed by a learned potential and then loosely by DFT, which in a few left the potential's cell as it was.", "In our tests the cohesive energies of 22 transition metals missed by 0.4 eV per atom on average, and a compound carries its elements' errors in proportion.", "The states at the Fermi level are averaged over about 0.1 eV.", "A label such as Ru1 counts that element's sites, in the structure's order.", "The formation energy is relative to fcc Sr (ferromagnetic in r²SCAN, unlike the real metal; the moments lower that metal by about 8 meV per Sr atom), hcp Ru and O₂ molecules.", "Without a U, r²SCAN can turn an insulating oxide or halide with moments into a metal.", "The calculation leaves out spin–orbit coupling, which is strong on Ru, and can change or remove the moments, and with them the order and any gap.", "r²SCAN can give a metal moments that are too large, or that the real one lacks, and can choose the wrong order."], "caution": "Some of these results are doubtful; see the notes after them.", "values": {"formation_energy_eV_per_atom": -1.918, "energy_above_hull_meV_per_atom": 134, "cohesive_energy_eV_per_atom": 5.24, "band_gap_eV": 0.0, "states_at_fermi_level_per_eV_per_atom": 0.33, "unenhanced_sommerfeld_coefficient_mJ_per_K2_per_mol_of_atoms": 0.78, "density_g_per_cm3": 5.64, "volume_Å3_per_atom": 13.93, "magnetic_order": "ferrimagnetic", "kind_of_order_is_decided_in_this_method": false, "net_moment_μB_per_formula_unit": 0.35, "dimensions_of_bonding": 3, "is_polar": false, "nearest_neighbours_Å": {"Ru–O": 1.9, "Sr–O": 2.37}, "neighbours": {"Sr": "7 O (5 at 2.37 to 2.59 and 2 at 3.05 to 3.09 Å) [1 more O at 3.31 Å]", "Ru1": "6 O (2 at 1.96, 2 at 2.05 and 2 at 2.06 Å) [RuO₆ octahedron, angles 79 to 98°]", "Ru2": "6 O (2 at 1.90, 2 at 1.99 and 2 at 2.16 Å) [RuO₆ octahedron, uneven bonds, angles 76 to 111°]", "O1": "2 Ru at 1.96 and 1.99 Å (107° apart) and 2 Sr at 2.37 and 2.59 Å", "O2": "3 Ru (1 at 2.05, 1 at 2.06 and 1 at 2.16 Å) and 2 Sr at 2.46 and 3.09 Å", "O3": "1 Ru at 1.90 Å and 3 Sr (1 at 2.46, 1 at 2.50 and 1 at 3.05 Å)"}, "shortest_distances_of_other_pairs_Å": {"Ru–Ru": 2.97, "Sr–Sr": 3.42, "Sr–Ru": 3.45}, "lowest_mixture_of_other_formulas": [{"formula": "Sr4Ru3O10", "space_group": "Cmce", "share_of_atoms": 0.85, "formation_energy_eV_per_atom": -2.18, "structure_is_from": "the Materials Project"}, {"formula": "RuO2", "space_group": "P4_2/mnm", "share_of_atoms": 0.15, "formation_energy_eV_per_atom": -1.193, "structure_is_from": "the Materials Project"}], "energy_above_that_mixture_meV_per_atom": 114}, "measured": ["Measured on SrRuO3 (Pnma): Sommerfeld coefficient 6 mJ/(K² mol of atoms) (from 1 to 7 K, by relaxation calorimetry, on a polycrystal).", "Measured on SrRuO3 (Pnma): Sommerfeld coefficient 6.6 mJ/(K²·mol of atoms).", "Measured on SrRuO3 (Pnma): band gap 0 eV (a metal, no gap).", "Measured on SrRuO3 (orthorhombic perovskite, Pnma): density 6518 kg/m³.", "Measured on SrRuO3 (orthorhombic, Pnma): density 6.484 g/cm³.", "Measured on SrRuO3 (orthorhombic perovskite, Pnma): saturation moment per atom 0.28 μB.", "Measured on SrRuO3 (orthorhombic): saturation moment per atom 0.28 μB (low temperature).", "Measured on SrRuO3 (orthorhombic distorted perovskite (GdFeO3 type), Pnma): saturation moment per atom 0.28 μB (high-field magnetization).", "Measured on SrRuO3 (Pnma): volume 12.08 Å³/atom (diffraction)."], "structure": {"cell": {"a": 10.665, "b": 10.001, "c": 5.238, "beta": 94.34}, "sites": [["Sr", "8f", 0.207, 0.1099, 0.294], ["Ru", "4e", 0, 0.4297, 0.25], ["Ru", "4e", 0, 0.7496, 0.25], ["O", "8f", 0.0962, 0.2943, 0.4502], ["O", "8f", 0.0999, 0.418, 0.9301], ["O", "8f", 0.1277, 0.1229, 0.8416]], "relaxed_in": "r²SCAN", "before_relaxation": {"source": "a calculated one from the Alexandria database", "space_group": "C2/c", "cell": {"a": 10.768, "b": 10.024, "c": 5.354, "beta": 94.52}, "sites": [["Sr", "8f", 0.2085, 0.1123, 0.2849], ["Ru", "4e", 0, 0.4284, 0.25], ["Ru", "4e", 0, 0.7527, 0.25], ["O", "8f", 0.0944, 0.2918, 0.4534], ["O", "8f", 0.0975, 0.4164, 0.9313], ["O", "8f", 0.1297, 0.1201, 0.8416]]}}, "notes_on_the_results": {"notes": ["DFT reaches this structure both by itself and after a learned potential has taken the relaxation's first steps. No distortion of lower symmetry was looked for, except any that an order of spins or orbitals brings, so the crystal may be unstable against one.", "In a separate calculation of its elastic constants at 0 K, a strain lowered the structure's energy, so it came out mechanically unstable. These values are for it undistorted.", "Through its 7 O, Sr shares faces with 2 Sr, edges with 1 Sr and 4 Ru, and corners with 2 Sr and 5 Ru. Through its 6 O, Ru1 shares edges with 4 Sr and 5 Ru, and corners with 4 Sr. Through its 6 O, Ru2 shares edges with 4 Sr and 3 Ru, and corners with 6 Sr.", "The crystal lies 134 meV per atom above another structure of this formula, one from the Materials Project in space group Pnma. That structure has a formation energy of −2.052 eV per atom and 12.1 Å³ per atom, and is listed with 20 atoms in its primitive cell. On its own mesh of k-points, that structure's gap is zero in r²SCAN (a full calculation may find another magnetic order, and a gap that differs by about 1 eV). The Materials Project or the COD lists a sample in that space group.", "The magnetic order is undecided, since the lowest states are too close to rank with confidence.", "Against the structure on which the magnetic orders were first compared, the lowest one's relaxation strains the crystal by up to 1.4% and shifts atoms by up to 0.12 Å."]}, "run_times": {"relaxation_and_ground_state": ["The learned potential PET-MAD, first guess at the structure, which DFT may not use (20 atoms): 21 s on 4 vCPUs (AMD EPYC).", "r²SCAN single point, 3 runs (20 atoms): from 15 s (64 k-points, light settings) to 24 s (36 k-points, spin-polarised) on 4 vCPUs (AMD EPYC), summing to 61 s.", "r²SCAN single point, 27 runs (spin-polarised): from 10 s (20 atoms, 64 k-points, light settings) to 1.8 min (40 atoms, 180 k-points) on 16 vCPUs (AMD EPYC), summing to 11 min.", "r²SCAN relaxation (20 atoms, 144 k-points, spin-polarised, 15 steps): 6.7 min on 16 vCPUs (AMD EPYC).", "r²SCAN relaxation, 6 runs (spin-polarised): from 15 s (20 atoms, 64 k-points, 2 steps) to 77 s (40 atoms, 72 k-points, 8 steps) on 16 vCPUs (AMD EPYC), summing to 5.1 min.", "r²SCAN single point with band energies, 2 runs (20 atoms, 360 k-points, spin-polarised): 42 s (bands at 36 k-points) and 82 s (bands at 242 k-points) on 16 vCPUs (AMD EPYC).", "Together these used 6.6 vCPU-hours."]}}